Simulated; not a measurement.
{"formula": "Nb2CrMn5B2", "space_group": "P4/mbm", "property": "Bader charges", "method": {"name": "r²SCAN, with Bader's analysis of the density", "program": "our DFT code", "known_error": "In our tests on over 100 crystals, our DFT code's and VASP's mean charges of an element differed by 0.01 e in the median, and by about 0.3 e at most, in perchlorates, where our DFT code's match a calculation with all the electrons."}, "notes": ["Sites are numbered by element in the order of the structure's list, and are given only where an element's atoms differ by 0.05 e or more.", "A Bader charge is not an oxidation state: in a salt it's usually smaller, and in an alloy it also counts how the atoms share the space.", "Our own script averages the atoms' charges, and gives any maximum of the density on a bond between two like atoms of a non-metal or metalloid to those atoms.", "Electrons between the atoms, as in an electride, count as an atom's unless the density has a maximum there.", "The remaining notes are on the crystal's structure and ground state.", "r²SCAN puts the magnetic metals Cr, Fe and Co too low in energy beside many of their compounds, so one that has been made can seem unstable, most of all where that element is among its competing phases.", "r²SCAN can give a metal moments that are too large, or that the real one lacks, and can choose the wrong order."], "values": {"mean_charges_e": {"Nb": 1.06, "Cr": 0.21, "Mn": -0.01, "B": -1.15}, "charges_of_unlike_sites_e": {"Mn1": 0.04, "Mn2": -0.02}, "mean_basin_volumes_Å3": {"Nb": 13.5, "Cr": 12.3, "Mn": 11.7, "B": 9.8}}, "structure": {"cell": {"a": 8.622, "c": 3.169}, "sites": [["Nb", "4g", 0.1718, 0.6718, 0], ["Cr", "2a", 0, 0, 0], ["Mn", "2c", 0, 0.5, 0.5], ["Mn", "8j", 0.0672, 0.2155, 0.5], ["B", "4g", 0.3789, 0.8789, 0]], "relaxed_in": "r²SCAN", "starting_structure": "a calculated one from the Alexandria database"}, "ground_state": {"method": "r²SCAN", "program": "our DFT code", "energy_above_hull_meV_per_atom": 127, "magnetic_order": "ferrimagnetic"}, "run_times": {"this_property": ["Our DFT code, r²SCAN single point with Bader charges (20 atoms, 352 k-points, spin-polarised): 1.8 min on 16 vCPUs (Intel Xeon)."]}}